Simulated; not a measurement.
{"formula": "C13H11ClCuN3", "space_group": "Cmc2_1", "property": "point defect", "of": {"defect": "O on Cl's site"}, "method": {"name": "r²SCAN+rVV10 supercell at one k-point, searched from several starting structures in PBEsol, relaxed in VASP, given its energies by single points in our DFT code, corrected for its size, and set against HSE06's band edges", "program": "VASP 6.6.1 for the supercells' structures, with our DFT code for their energies, our DFT code for the band edges and the permittivity, and pydefect 0.10.1 for the correction", "known_error": "Twenty-four acceptors' levels were 0.26 eV from measured ones on average, and mostly too deep; formation energies were 0.5 eV off for Schottky and Frenkel pairs, nearly all in halides, and a like calculation of neutral oxygen vacancies was 0.8 eV off. All those tests but the oxygen vacancies' had VASP's energies for the supercells, and not our DFT code's. The cells weren't relaxed again in our DFT code, which would usually change the energies only slightly. A capture's relaxation and emission peak are more sensitive to that."}, "notes": ["Charges from +1 to −1 were calculated, in a supercell of 116 atoms whose images lie 11.5 Å apart. There, at one mean-value k-point, away from Γ, VASP relaxed ten defect structures with PBEsol, and then, with r²SCAN+rVV10, the best at each charge that the defect held. A relaxation stops, often at its first step in the second functional, once it is predicted to gain under 4 meV more in the first or 8 meV in the second, and that gain is counted. One that runs out of steps may have up to 50 meV left. The size correction (after Kumagai and Oba) uses a static permittivity of 3.7 to 7.7 by axis.", "The remaining notes are on the crystal's structure and ground state.", "r²SCAN binds monovalent Cu in halides too weakly against divalent Cu and the metal, by 0.3 to 0.5 eV for each Cu atom in our tests against measurement. So it makes the real CuCl, CuBr and CuI unstable, and halides with less Cu too stable.", "r²SCAN+rVV10 puts Cu's and Ag's filled d levels too high, so such a compound's gap is typically 0.6 to 1.1 eV too narrow, and can close."], "caution": "Some of these results are doubtful; see the notes after them.", "structure": {"cell": {"a": 13.833, "b": 11.519, "c": 7.121}, "sites": [["Cu", "4a", 0, 0.1105, 0.0022], ["C", "4a", 0, 0.4906, 0.2332], ["C", "8b", 0.0852, 0.3202, 0.1176], ["C", "8b", 0.0874, 0.4351, 0.196], ["C", "8b", 0.1724, 0.263, 0.0785], ["C", "8b", 0.1789, 0.4867, 0.2321], ["C", "8b", 0.2371, 0.0699, 0.6915], ["C", "8b", 0.2392, 0.1837, 0.6115], ["N", "4a", 0, 0.2661, 0.0797], ["N", "8b", 0.1537, 0.2384, 0.5751], ["H", "4a", 0, 0.4219, 0.7903], ["H", "8b", 0.0964, 0.1861, 0.5489], ["H", "8b", 0.157, 0.3093, 0.4917], ["H", "8b", 0.1699, 0.1766, 0.0172], ["H", "8b", 0.1676, 0.0297, 0.7197], ["H", "8b", 0.1805, 0.4268, 0.7925], ["Cl", "4a", 0, 0.054, 0.3749]], "relaxed_in": "r²SCAN+rVV10", "starting_structure": "a measured one from the Crystallography Open Database"}, "values": {"host_band_gap_eV": 2.47, "stable_charges": [0, -1], "further_charges_may_be_stable": true, "transition_levels": [{"charges": "0/-1", "above_valence_band_eV": 2.05, "below_conduction_band_eV": 0.43}], "formation_energy_with_fermi_level_at_valence_band_top_eV": {"0": 0.97, "-1": 3.02}, "formation_energy_with_fermi_level_in_mid_gap_eV": 0.97, "growth_for_these_energies": {"chemical_potentials_from_elements_at_0_K_eV": {"O": -2.62, "Cl": -2.46}, "in_equilibrium_with": ["the phases into which the crystal would decompose, in its place", "elemental C", "solid CH₄ from the Materials Project", "solid NH₃ from the Materials Project", "solid NH₄Cl from the Materials Project", "solid NH₃·H₂O"]}, "unpaired_electrons": {"0": 1, "-1": 0}, "capture_of_a_carrier": {"charge_before": -1, "captures": "hole", "zero_phonon_line_eV": 2.05, "relaxation_energy_eV": null, "mean_phonon_energy_meV": null, "huang_rhys_factor": null, "classical_barrier_to_nonradiative_capture_eV": null, "emission_peak_if_radiative_eV": null, "emission_width_at_300_K_eV": null}}, "ground_state": {"method": "r²SCAN+rVV10", "program": "our DFT code", "energy_above_hull_meV_per_atom": 166, "magnetic_order": "none"}, "notes_on_the_results": {"notes": ["Aligned by the mean electrostatic potential, HSE06's valence-band top lies 0.72 eV below r²SCAN+rVV10's, and its conduction-band bottom 0.25 eV above r²SCAN+rVV10's, whose gap is 1.51 eV with the supercell's settings. Unless it is said below, a deep level stays put while those edges move, so its depth changes by that edge's shift.", "The formation energies and levels are from single points in our DFT code with r²SCAN+rVV10, at the same k-point, on the structures that VASP relaxed: the perfect cell's and the defect's at charges of +1, 0 and −1. The elements' energies are our DFT code's too, as the chemical potentials are. The structures, the spins, the orbitals that decide which states count and the relaxation that follows a capture are VASP's. So are r²SCAN's own gap and band edges above, and the energy by which the perfect crystal traps a carrier, which therefore compares only roughly with the energies here.", "At a charge of −1, it has 2 H at 1.70 Å and 2 Cu at 1.81 to 1.85 Å, where Cl had 1 Cu at 2.10 Å and 2 H at 2.37 Å, and lies 0.6 Å off the site, and one Cu atom has moved 1.5 Å towards the defect's site. At a charge of 0, with one unpaired electron and 69% of the atoms' spin on two Cu, it has 2 H at 1.79 Å and 2 Cu at 1.81 Å, where Cl had 1 Cu at 2.10 Å and 2 H at 2.37 Å, and lies 0.7 Å off the site, and one Cu atom has moved 1.6 Å towards the defect's site.", "By these energies the crystal can't form from Cl₂, H₂ and N₂ at 1000 K and 1 bar (−1.20 eV for Cl, −0.71 eV for H and −1.03 eV for N), so, of the growths that its competing phases allow, the one that needs the least of those gases is taken, whether or not it is the best. These energies put the crystal 166 meV per atom above its competing phases of other formulas, so it is taken as level with them, which narrows the chemical potentials' range or fixes them.", "At a charge of −1 the defect can capture a hole from the valence-band top, which frees 2.05 eV. The energy that the atoms then give to phonons is uncertain, since before they move the captured carrier may lie partly in a band, so it isn't given, and nor is what follows from it. Any error in HSE06's gap passes into these energies. The hole is taken from its band's edge, though by this method it first traps itself in this crystal, by 0.19 eV, which would lower the zero-phonon line by as much.", "A second hole may bond this O to a neighbouring anion, and the search began from few such forms, if any. In our runs most acceptors of this kind with so deep a level also had a stable positive charge, so one may have been missed here, with its level.", "With the Fermi level at the valence-band top, the formation energy is 2.37 eV at a charge of +1. By these runs that charge is never stable, and in a larger cell the defect may not keep it.", "No growth is in equilibrium with so unstable a crystal. Its own atoms' chemical potentials are on average 0.17 eV higher than those that are used, and one element's may be many times that, which would shift the formation energies, but not the levels.", "Only the nearest neighbours are listed, so longer bonds may be left out. HSE06 often makes so wide a gap too narrow, by a few tenths of an eV or, in the widest, by over 2 eV, so levels may lie further from one edge or both than is given, and one just inside the true gap may be missed. The edges' error also passes into the formation energies of charged states, and of those with a shallow or localised carrier.", "The remaining notes are on the crystal's structure and ground state.", "Its volume ends 5% smaller than in the measured structure from which it began. The calculation leaves out thermal and zero-point expansion."]}, "run_times": {"this_property": ["Our DFT code, r²SCAN single point (58 atoms, 16 k-points): 22 s on 4 vCPUs (AMD EPYC).", "Our DFT code, r²SCAN single point (58 atoms, 64 k-points): 21 s on 16 vCPUs (AMD EPYC).", "Our DFT code, r²SCAN single point with band energies, 2 runs (58 atoms, 16 k-points): 21 s (bands at 23 k-points) and 37 s (bands at 47 k-points) on 16 vCPUs (AMD EPYC).", "Our DFT code, HSE06 single point with band energies (58 atoms, 36 k-points, bands at 3 k-points): 4.4 min on 32 vCPUs (Intel Xeon).", "Our DFT code, r²SCAN single point with band energies (58 atoms, 36 k-points, bands at 4 k-points): 17 s on 16 vCPUs (Intel Xeon).", "Our DFT code, r²SCAN DFPT Γ-point phonons, permittivity and Born charges with their ground state (58 atoms, 32 k-points, further k-points of its own for the field's response): 3.2 min on 16 vCPUs (Intel Xeon).", "pydefect, finite-size charge corrections, 11 runs: 1 to 4 s each on 4 vCPUs, summing to 23 s.", "Our DFT code, r²SCAN+rVV10 single point, 4 runs (116 atoms, 1 k-point): from 49 s to 2.3 min (spin-polarised) on 4 vCPUs (Intel Xeon), summing to 4.8 min.", "Our DFT code, r²SCAN+rVV10 single point with band energies (58 atoms, 36 k-points, bands at 4 k-points): 1.9 min on 4 vCPUs (Intel Xeon).", "Its runs, timed or not, include those on the perfect crystal, and any on an element, but not those behind its hull of competing phases."]}}